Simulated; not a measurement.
{"formula": "Mg2AgAu2", "space_group": "C2/m", "property": "Mössbauer parameters", "of": {"nucleus": "197Au"}, "method": {"name": "r²SCAN", "program": "dft", "known_error": "Those of linear gold(I) were 11 to 38% too small, and those of square-planar gold(III) up to 1.9 mm/s off, most of all where the measured one is near zero."}, "notes": ["Spin–orbit coupling is left out, which can move the gradients at and beside Au. In our tests it moved some heavy elements' by next to nothing, and Bi's in Bi₂Se₃ by over half.", "The line was fitted to shifts from −1.47 to +2.45 mm/s, so one outside that range may be further off."], "values": {"sites": {"Au": {"isomer_shift_mm_per_s": null, "quadrupole_splitting_mm_per_s": 0.41, "Vzz_1e21_V_per_m2": 3.56, "asymmetry": 0.75, "Vzz_axis": "at 37° to its shortest bond (to Mg)"}}}, "structure": {"cell": {"a": 7.717, "b": 4.747, "c": 5.252, "beta": 114.53}, "sites": [["Mg", "4i", 0.393, 0, 0.1967], ["Ag", "2a", 0, 0, 0], ["Au", "4i", 0.2087, 0, 0.6195]], "relaxed_in": "r²SCAN", "starting_structure": "a calculated one from the Alexandria database"}, "ground_state": {"method": "r²SCAN", "program": "dft", "energy_above_hull_meV_per_atom": 100, "magnetic_order": "none"}, "notes_on_the_results": {"notes": ["The parameters are for atoms at rest. Velocities are for the γ ray of 77.3 keV. The splitting has the sign of eQVzz, for the ground level's tabulated quadrupole moment Q of +547 mb (Stone, IAEA, INDC(NDS)-0833, 2021).", "At Au the isomer shift comes out as +2.97 mm/s.", "At Au, a coarser mesh of k-points changes the quadrupole splitting by 0.03 mm/s.", "By Löwdin's projections in the DFT code, Au's d orbitals hold 9.81 electrons, and dxy + dx²−y² − (dxz + dyz)/2 − dz² is 0.00, with z along the axis of Vzz. These counts move charge from anions to cations, so they compare only between sites with like neighbours, and to about 0.03 electron. A positive imbalance makes Vzz more positive, but uneven p orbitals, which aren't counted, often outweigh it.", "The isomer shift is against a source in Pt, from the density at the nucleus by a straight line that is fitted to the measured shifts of 12 sites. It misses those by nearly a fifth of their range, so the shift isn't given as a value."]}, "run_times": {"this_property": ["r²SCAN single point with electric field gradients (5 atoms, 4,608 k-points): 2.2 min on 4 vCPUs (Intel Xeon).", "r²SCAN single point with electric field gradients on a coarser k-mesh as a check (5 atoms, 2,156 k-points): 93 s on 4 vCPUs (Intel Xeon).", "r²SCAN single point (5 atoms, 1,089 k-points): 67 s on 4 vCPUs (Intel Xeon).", "Together these used 19 vCPU-minutes."]}}